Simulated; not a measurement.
{"formula": "Sc2MgInN", "space_group": "P4/mmm", "property": "orbital make-up of the electronic states", "method": {"name": "r²SCAN, with Löwdin's projections of the states", "program": "our DFT code", "known_error": "In our tests on 61 crystals, our DFT code and VASP agreed within 0.05 eV on a centre and 1 point on a share nine times in ten, but another choice of orbitals often changes a share by 10 to 60% of itself, and typically moves a centre by 0.1 eV, or by 0.3 for an early metal's d and 0.7 for a metal's p."}, "notes": ["Our DFT code projects the states on free atoms' orbitals, made orthogonal by Löwdin's method, and our own script averages over energy, so counts and shares are approximate.", "A shell's centre is the mean energy of the middle 80% of its filled states, over all its element's atoms, and its marks are the means around their 10% and 90% points. Its count includes its share of the bonds, so a formally empty shell has one too.", "What a shell has below the lowest energy that is counted, as in the 2s bands of N, O and F, is left out, so its count can be short.", "Energies are from the Fermi level, and states are counted down to −12 eV, or −17 for In 5s. A shell may have gaps between its marks, so its centre is a mean and needn't be a level. Weight in a distant band can pull a mark far out, and the centre too.", "Densities of states are of both spins, and are converged to about 5%, except beside narrow peaks and in dips. Those at the Fermi level are averaged over about 0.1 eV, so beside a steep edge they take in its tail.", "The rest of the states lies in shells that aren't named, such as most elements' outer s, or in no orbital, as between the atoms. Most metals' empty p shells aren't projected on, so their neighbours' counts and shares take in part of that weight.", "The d shell of Sc is wide enough to take in part of the neighbours' states, so its weight in the filled states and at the Fermi level can be too high.", "These states are calculated without spin–orbit coupling, which would split In 5p."], "values": {"filled_shells": {"Sc 3d": {"electrons_per_atom": 1.7, "centre_eV": -2.35, "lower_mark_eV": -5.2, "upper_mark_eV": -0.5}, "In 5s": {"electrons_per_atom": 1.3, "centre_eV": -6.05, "lower_mark_eV": -7.2, "upper_mark_eV": -3.5}, "In 5p": {"electrons_per_atom": 3.1, "centre_eV": -1.86, "lower_mark_eV": -4.5, "upper_mark_eV": -0.7}, "N 2p": {"electrons_per_atom": 4.5, "centre_eV": -4.17, "lower_mark_eV": -5.4, "upper_mark_eV": -2.6}}, "states_at_the_fermi_level_per_eV_per_atom": 0.096, "mean_states_per_eV_per_atom_in_ranges_from_the_fermi_level": {"−1.5 to 0 eV": 0.42, "−0.3 to 0 eV": 0.12, "0 to 0.3 eV": 0.2, "0 to 1.5 eV": 0.48}, "shares_at_the_fermi_level_percent": {"Sc 3d": 85, "In 5p": 10, "N 2p": 2, "the rest": 4}, "states_at_the_fermi_level_per_eV_per_atom_of_its_element": {"Sc 3d": 0.2, "In 5s": 0.001, "In 5p": 0.046, "N 2p": 0.008}}, "structure": {"cell": {"a": 4.453, "c": 4.343}, "sites": [["Sc", "2e", 0, 0.5, 0.5], ["Mg", "1a", 0, 0, 0], ["In", "1c", 0.5, 0.5, 0], ["N", "1b", 0, 0, 0.5]], "relaxed_in": "r²SCAN", "starting_structure": "a calculated one from the Alexandria database"}, "ground_state": {"method": "r²SCAN", "program": "our DFT code", "energy_above_hull_meV_per_atom": 65, "magnetic_order": "none"}, "notes_on_the_results": {"notes": ["Within 1.5 eV of the Fermi level the density of states, per eV and atom and averaged over about 0.1 eV, is highest (0.88) at +1.15 eV. Within 1.5 eV of the Fermi level it is lowest (0.077) at −0.05 eV."]}, "run_times": {"this_property": ["Our DFT code, r²SCAN single point with density of states (5 atoms, 8×8×8 k-mesh, 15×15×15 k-mesh for the density of states): 19 s on 4 vCPUs (AMD EPYC)."]}}